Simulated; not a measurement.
{"material": "amorphous Nb₁O₁.₈₂N₀.₄₅ on 4H-SiC", "family": "amorphous insulators on GaN and silicon carbide", "design": {"channel": "4H-SiC", "host": "Nb", "guest": null, "share": 0.4, "nitrogen": 0.2}, "what": "one periodic stack of amorphous Nb₁O₁.₈₂N₀.₄₅ and 4H-SiC(0001), with two interfaces", "formula": "Nb29C120H24N15O62Si120", "method": "Quenched from the melt with the learned potential PET-MAD, and partly relaxed in r²SCAN with the channel's inner planes held. The barriers use this stack's line-up, HSE06 edges for the channel, and dielectric-dependent PBE0 edges for the vibrating glass. The channel is two mirrored halves, whose backs are capped with hydrogen and face each other across a gap.", "check_against_measurements": {"summary": "Barriers for holes were compared with 18 photoemission values from three groups, mostly of simple oxides on GaN. A change of insulator within one group's values was 0.63 eV off, against 1.03 eV for predicting no change, but among the metal oxides alone it was hardly better than predicting no change. Barriers for electrons failed the same check (1.6 eV off, no better than no change), and oxynitrides, the interface's own dipole and the other properties are unchecked.", "properties": {"barrier for holes": {"bar": "missed, with an error in a change of 0.63 eV, where 0.5 was allowed and predicting no change gives 1.03", "least_change_taken_as_resolved": "0.65 eV"}}, "failed": {"barrier for electrons": "an error in a change of 1.63 eV, against a bar of 0.50 and 1.60 for predicting no change"}}, "known_limit": "Against 12 measured cases on GaN and SiC, ten of this method's conduction edges were within about 0.8 eV, as often high as low. MgO's was about 3 eV too low, and that of an oxide of Al and Ti 1.5 eV too high. So a change in the barrier for electrons between insulators was no better than predicting none.", "caveats": ["By our own rule, a cell is partly crystallised if its cations' strongest Bragg peak is over half a perfect crystal's. Glassy ones have 0.15 to 0.4 of it, and some lie between.", "The hybrid's gaps of these glasses can miss those of real films by about 2 eV either way. Silica's is 9.9 eV against a measured 8.9 (Afanas'ev and Stesmans, 2000), and MgO's barriers on GaN are 2.3 eV for holes and 0.1 for electrons, against a measured 1.2 and 2.8 (Supardan and colleagues, 2019)."], "quench_ps": 13.8, "partly_crystallised": false, "strongest_bragg_peak_of_the_cations": 0.263, "barriers_ev": {"electrons": -0.784, "holes": 1.388}, "r2scan_gap_at_one_k_point_ev": 1.482, "largest_force_left_ev_angstrom": 0.432, "structure_from_learned_potential": {"lattice_angstrom": [[9.228, 5.328, 0.0], [-9.228, 5.328, 0.0], [0.0, 0.0, 49.194]], "sites_fractional": [["Si", 0.0031, 0.5042, 0.558], ["Si", 0.1679, 0.8386, 0.5564], ["Si", 0.9981, 0.007, 0.5581], ["Si", 0.167, 0.3361, 0.5574], ["Si", 0.3364, 0.6673, 0.5576], ["Si", 0.3357, 0.1685, 0.5564], ["Si", 0.5012, 0.4972, 0.5575], ["Si", 0.6671, 0.8348, 0.5594], ["Si", 0.5022, 0.001, 0.5572], ["Si", 0.6655, 0.3316, 0.556], ["Si", 0.8343, 0.667, 0.5572], ["Si", 0.8326, 0.1723, 0.5553], ["C", 0.1688, 0.6705, 0.5448], ["C", 0.3346, 0.0017, 0.5445], ["C", 0.1682, 0.1694, 0.5449], ["C", 0.3355, 0.4998, 0.5447], ["C", 0.5018, 0.8337, 0.545], ["C", 0.5006, 0.3335, 0.5434], ["C", 0.6672, 0.6674, 0.5457], ["C", 0.8309, 0.0015, 0.5445], ["C", 0.665, 0.1673, 0.5428], ["C", 0.8349, 0.5005, 0.5449], ["C", 0.9992, 0.8374, 0.5449], ["C", 0.0033, 0.339, 0.544], ["Si", 0.167, 0.6671, 0.5062], ["Si", 0.3337, 0.0002, 0.5059], ["Si", 0.1668, 0.1673, 0.5062], ["Si", 0.3337, 0.4997, 0.5062], ["Si", 0.5007, 0.8334, 0.5064], ["Si", 0.4999, 0.3333, 0.5055], ["Si", 0.6666, 0.667, 0.5065], ["Si", 0.8323, 0.9996, 0.5062], ["Si", 0.6661, 0.1665, 0.5053], ["Si", 0.8339, 0.5, 0.5061], ["Si", 0.9995, 0.8342, 0.5062], ["Si", 0.0009, 0.3349, 0.5058], ["C", 0.1667, 0.5, 0.4932], ["C", 0.3333, 0.8333, 0.4932], ["C", 0.1667, 1.0, 0.4932], ["C", 0.3333, 0.3333, 0.4932], ["C", 0.5, 0.6667, 0.4932], ["C", 0.5, 0.1667, 0.4932], ["C", 0.6667, 0.5, 0.4932], ["C", 0.8333, 0.8333, 0.4932], ["C", 0.6667, 1.0, 0.4932], ["C", 0.8333, 0.3333, 0.4932], ["C", 0.0, 0.6667, 0.4932], ["C", 0.0, 0.1667, 0.4932], ["Si", 0.1667, 0.5, 0.4547], ["Si", 0.3333, 0.8333, 0.4547], ["Si", 0.1667, 1.0, 0.4547], ["Si", 0.3333, 0.3333, 0.4547], ["Si", 0.5, 0.6667, 0.4547], ["Si", 0.5, 0.1667, 0.4547], ["Si", 0.6667, 0.5, 0.4547], ["Si", 0.8333, 0.8333, 0.4547], ["Si", 0.6667, 1.0, 0.4547], ["Si", 0.8333, 0.3333, 0.4547], ["Si", 0.0, 0.6667, 0.4547], ["Si", 0.0, 0.1667, 0.4547], ["C", 0.1667, 0.6667, 0.4419], ["C", 0.3333, 0.0, 0.4419], ["C", 0.1667, 0.1667, 0.4419], ["C", 0.3333, 0.5, 0.4419], ["C", 0.5, 0.8333, 0.4419], ["C", 0.5, 0.3333, 0.4419], ["C", 0.6667, 0.6667, 0.4419], ["C", 0.8333, 0.0, 0.4419], ["C", 0.6667, 0.1667, 0.4419], ["C", 0.8333, 0.5, 0.4419], ["C", 0.0, 0.8333, 0.4419], ["C", 0.0, 0.3333, 0.4419], ["Si", 0.1667, 0.6667, 0.4035], ["Si", 0.3333, 0.0, 0.4035], ["Si", 0.1667, 0.1667, 0.4035], ["Si", 0.3333, 0.5, 0.4035], ["Si", 0.5, 0.8333, 0.4035], ["Si", 0.5, 0.3333, 0.4035], ["Si", 0.6667, 0.6667, 0.4035], ["Si", 0.8333, 0.0, 0.4035], ["Si", 0.6667, 0.1667, 0.4035], ["Si", 0.8333, 0.5, 0.4035], ["Si", 0.0, 0.8333, 0.4035], ["Si", 0.0, 0.3333, 0.4035], ["C", 1.0, 0.5, 0.3908], ["C", 0.1667, 0.8333, 0.3908], ["C", 0.0, 0.0, 0.3908], ["C", 0.1667, 0.3333, 0.3908], ["C", 0.3333, 0.6667, 0.3908], ["C", 0.3333, 0.1667, 0.3908], ["C", 0.5, 0.5, 0.3908], ["C", 0.6667, 0.8333, 0.3908], ["C", 0.5, 1.0, 0.3908], ["C", 0.6667, 0.3333, 0.3908], ["C", 0.8333, 0.6667, 0.3908], ["C", 0.8333, 0.1667, 0.3908], ["Si", 1.0, 0.5, 0.3523], ["Si", 0.1667, 0.8333, 0.3523], ["Si", 0.0, 0.0, 0.3523], ["Si", 0.1667, 0.3333, 0.3523], ["Si", 0.3333, 0.6667, 0.3523], ["Si", 0.3333, 0.1667, 0.3523], ["Si", 0.5, 0.5, 0.3523], ["Si", 0.6667, 0.8333, 0.3523], ["Si", 0.5, 1.0, 0.3523], ["Si", 0.6667, 0.3333, 0.3523], ["Si", 0.8333, 0.6667, 0.3523], ["Si", 0.8333, 0.1667, 0.3523], ["C", 0.1667, 0.6667, 0.3395], ["C", 0.3333, 0.0, 0.3395], ["C", 0.1667, 0.1667, 0.3395], ["C", 0.3333, 0.5, 0.3395], ["C", 0.5, 0.8333, 0.3395], ["C", 0.5, 0.3333, 0.3395], ["C", 0.6667, 0.6667, 0.3395], ["C", 0.8333, 0.0, 0.3395], ["C", 0.6667, 0.1667, 0.3395], ["C", 0.8333, 0.5, 0.3395], ["C", 0.0, 0.8333, 0.3395], ["C", 0.0, 0.3333, 0.3395], ["H", 0.1667, 0.6667, 0.3178], ["H", 0.3333, 0.0, 0.3178], ["H", 0.1667, 0.1667, 0.3178], ["H", 0.3333, 0.5, 0.3178], ["H", 0.5, 0.8333, 0.3178], ["H", 0.5, 0.3333, 0.3178], ["H", 0.6667, 0.6667, 0.3178], ["H", 0.8333, 0.0, 0.3178], ["H", 0.6667, 0.1667, 0.3178], ["H", 0.8333, 0.5, 0.3178], ["H", 0.0, 0.8333, 0.3178], ["H", 0.0, 0.3333, 0.3178], ["Si", 0.9976, 0.5, 0.9998], ["Si", 0.1641, 0.8347, 0.0008], ["Si", 0.0002, 0.0042, 0.9999], ["Si", 0.1644, 0.3332, 0.0003], ["Si", 0.3295, 0.6678, 0.9999], ["Si", 0.3363, 0.1701, 0.0006], ["Si", 0.5004, 0.5043, 0.0], ["Si", 0.6644, 0.8359, 0.0005], ["Si", 0.4962, 0.9981, 0.9992], ["Si", 0.6655, 0.3354, 0.9992], ["Si", 0.8314, 0.6727, 0.9983], ["Si", 0.8305, 0.1678, 0.0002], ["C", 0.1631, 0.6666, 0.0131], ["C", 0.3326, 0.0012, 0.013], ["C", 0.1681, 0.169, 0.0128], ["C", 0.3316, 0.501, 0.0123], ["C", 0.4973, 0.8335, 0.0128], ["C", 0.5016, 0.3381, 0.0127], ["C", 0.6655, 0.67, 0.013], ["C", 0.8318, 0.0019, 0.0127], ["C", 0.6634, 0.1671, 0.0123], ["C", 0.8319, 0.5033, 0.0115], ["C", 0.9982, 0.8362, 0.0124], ["C", 0.9978, 0.3335, 0.013], ["Si", 0.1659, 0.6664, 0.0512], ["Si", 0.3335, 0.0002, 0.0512], ["Si", 0.167, 0.167, 0.0511], ["Si", 0.3331, 0.5002, 0.0509], ["Si", 0.4994, 0.8333, 0.0511], ["Si", 0.5007, 0.3344, 0.0511], ["Si", 0.6666, 0.6673, 0.0511], ["Si", 0.833, 0.0002, 0.0511], ["Si", 0.6659, 0.1667, 0.0509], ["Si", 0.833, 0.5008, 0.0505], ["Si", 0.9993, 0.8336, 0.0509], ["Si", 0.9996, 0.3333, 0.0512], ["C", 0.1667, 0.5, 0.0639], ["C", 0.3333, 0.8333, 0.0639], ["C", 0.1667, 1.0, 0.0639], ["C", 0.3333, 0.3333, 0.0639], ["C", 0.5, 0.6667, 0.0639], ["C", 0.5, 0.1667, 0.0639], ["C", 0.6667, 0.5, 0.0639], ["C", 0.8333, 0.8333, 0.0639], ["C", 0.6667, 1.0, 0.0639], ["C", 0.8333, 0.3333, 0.0639], ["C", 0.0, 0.6667, 0.0639], ["C", 0.0, 0.1667, 0.0639], ["Si", 0.1667, 0.5, 0.1024], ["Si", 0.3333, 0.8333, 0.1024], ["Si", 0.1667, 1.0, 0.1024], ["Si", 0.3333, 0.3333, 0.1024], ["Si", 0.5, 0.6667, 0.1024], ["Si", 0.5, 0.1667, 0.1024], ["Si", 0.6667, 0.5, 0.1024], ["Si", 0.8333, 0.8333, 0.1024], ["Si", 0.6667, 1.0, 0.1024], ["Si", 0.8333, 0.3333, 0.1024], ["Si", 0.0, 0.6667, 0.1024], ["Si", 0.0, 0.1667, 0.1024], ["C", 0.1667, 0.6667, 0.1152], ["C", 0.3333, 0.0, 0.1152], ["C", 0.1667, 0.1667, 0.1152], ["C", 0.3333, 0.5, 0.1152], ["C", 0.5, 0.8333, 0.1152], ["C", 0.5, 0.3333, 0.1152], ["C", 0.6667, 0.6667, 0.1152], ["C", 0.8333, 0.0, 0.1152], ["C", 0.6667, 0.1667, 0.1152], ["C", 0.8333, 0.5, 0.1152], ["C", 0.0, 0.8333, 0.1152], ["C", 0.0, 0.3333, 0.1152], ["Si", 0.1667, 0.6667, 0.1536], ["Si", 0.3333, 0.0, 0.1536], ["Si", 0.1667, 0.1667, 0.1536], ["Si", 0.3333, 0.5, 0.1536], ["Si", 0.5, 0.8333, 0.1536], ["Si", 0.5, 0.3333, 0.1536], ["Si", 0.6667, 0.6667, 0.1536], ["Si", 0.8333, 0.0, 0.1536], ["Si", 0.6667, 0.1667, 0.1536], ["Si", 0.8333, 0.5, 0.1536], ["Si", 0.0, 0.8333, 0.1536], ["Si", 0.0, 0.3333, 0.1536], ["C", 1.0, 0.5, 0.1662], ["C", 0.1667, 0.8333, 0.1662], ["C", 0.0, 0.0, 0.1662], ["C", 0.1667, 0.3333, 0.1662], ["C", 0.3333, 0.6667, 0.1662], ["C", 0.3333, 0.1667, 0.1662], ["C", 0.5, 0.5, 0.1662], ["C", 0.6667, 0.8333, 0.1662], ["C", 0.5, 1.0, 0.1662], ["C", 0.6667, 0.3333, 0.1662], ["C", 0.8333, 0.6667, 0.1662], ["C", 0.8333, 0.1667, 0.1662], ["Si", 1.0, 0.5, 0.2047], ["Si", 0.1667, 0.8333, 0.2047], ["Si", 0.0, 0.0, 0.2047], ["Si", 0.1667, 0.3333, 0.2047], ["Si", 0.3333, 0.6667, 0.2047], ["Si", 0.3333, 0.1667, 0.2047], ["Si", 0.5, 0.5, 0.2047], ["Si", 0.6667, 0.8333, 0.2047], ["Si", 0.5, 1.0, 0.2047], ["Si", 0.6667, 0.3333, 0.2047], ["Si", 0.8333, 0.6667, 0.2047], ["Si", 0.8333, 0.1667, 0.2047], ["C", 0.1667, 0.6667, 0.2175], ["C", 0.3333, 0.0, 0.2175], ["C", 0.1667, 0.1667, 0.2175], ["C", 0.3333, 0.5, 0.2175], ["C", 0.5, 0.8333, 0.2175], ["C", 0.5, 0.3333, 0.2175], ["C", 0.6667, 0.6667, 0.2175], ["C", 0.8333, 0.0, 0.2175], ["C", 0.6667, 0.1667, 0.2175], ["C", 0.8333, 0.5, 0.2175], ["C", 0.0, 0.8333, 0.2175], ["C", 0.0, 0.3333, 0.2175], ["H", 0.1667, 0.6667, 0.2393], ["H", 0.3333, 0.0, 0.2393], ["H", 0.1667, 0.1667, 0.2393], ["H", 0.3333, 0.5, 0.2393], ["H", 0.5, 0.8333, 0.2393], ["H", 0.5, 0.3333, 0.2393], ["H", 0.6667, 0.6667, 0.2393], ["H", 0.8333, 0.0, 0.2393], ["H", 0.6667, 0.1667, 0.2393], ["H", 0.8333, 0.5, 0.2393], ["H", 0.0, 0.8333, 0.2393], ["H", 0.0, 0.3333, 0.2393], ["N", 0.4632, 0.8789, 0.914], ["Nb", 0.1886, 0.5141, 0.6152], ["N", 0.4803, 0.8462, 0.6447], ["N", 0.1688, 0.6516, 0.9192], ["O", 0.1504, 0.3371, 0.5912], ["N", 0.4692, 0.2929, 0.9105], ["O", 0.4386, 0.4823, 0.7659], ["Nb", 0.9564, 0.1634, 0.6154], ["N", 0.5159, 0.0118, 0.5918], ["N", 0.8162, 0.6868, 0.9639], ["N", 0.9805, 0.7774, 0.6446], ["O", 0.2854, 0.519, 0.6489], ["O", 0.6931, 0.7, 0.8045], ["O", 0.5538, 0.426, 0.8093], ["Nb", 0.0157, 0.7074, 0.613], ["O", 0.6276, 0.7905, 0.9152], ["O", 0.5417, 0.3065, 0.7562], ["Nb", 0.0104, 0.1518, 0.9382], ["Nb", 0.5169, 0.8057, 0.8815], ["O", 0.7977, 0.4973, 0.7813], ["O", 0.3605, 0.1822, 0.9678], ["N", 0.1509, 0.1606, 0.9135], ["Nb", 0.1836, 0.5057, 0.9413], ["O", 0.9935, 0.0324, 0.5905], ["O", 0.6711, 0.5747, 0.7369], ["Nb", 0.8313, 0.3309, 0.9379], ["O", 0.8264, 0.1669, 0.9667], ["O", 0.0231, 0.7627, 0.8846], ["O", 0.7636, 0.8531, 0.6644], ["O", 0.5093, 0.5204, 0.9665], ["O", 0.1579, 0.8471, 0.5904], ["O", 0.1158, 0.4074, 0.8132], ["O", 0.6282, 0.7438, 0.8592], ["O", 0.1874, 0.3373, 0.8673], ["O", 0.7361, 0.5584, 0.8552], ["Nb", 0.9871, 0.2812, 0.7335], ["O", 0.7648, 0.0558, 0.6327], ["O", 0.4069, 0.5219, 0.7096], ["O", 0.8342, 0.4631, 0.9082], ["N", 0.9977, 0.3299, 0.9247], ["Nb", 0.2029, 0.4856, 0.8468], ["O", 0.3886, 0.0955, 0.842], ["O", 0.0575, 0.5275, 0.8591], ["O", 0.1584, 0.6719, 0.6346], ["Nb", 0.5634, 0.1302, 0.8417], ["Nb", 0.0208, 0.6051, 0.8913], ["O", 0.8144, 0.2586, 0.7506], ["Nb", 0.3, 0.834, 0.9406], ["Nb", 0.2468, 0.4826, 0.6862], ["O", 0.2105, 0.2906, 0.6844], ["Nb", 0.6277, 0.8012, 0.6322], ["O", 0.4742, 0.4316, 0.8677], ["O", 0.3815, 0.5298, 0.824], ["N", 0.4885, 0.9833, 0.964], ["O", 0.5023, 0.4698, 0.5906], ["Nb", 0.9604, 0.9177, 0.6646], ["N", 0.3078, 0.6623, 0.9651], ["O", 0.0377, 0.0773, 0.6435], ["Nb", 0.6397, 0.4275, 0.8861], ["O", 0.1551, 0.3315, 0.9667], ["O", 0.1112, 0.0052, 0.6917], ["O", 0.9923, 0.4829, 0.9663], ["O", 0.4342, 0.2707, 0.7041], ["O", 0.5674, 0.966, 0.8593], ["O", 0.0175, 0.5254, 0.5923], ["O", 0.6653, 0.3271, 0.9655], ["N", 0.6601, 0.1661, 0.9247], ["O", 0.3492, 0.1755, 0.5904], ["O", 0.321, 0.4767, 0.9191], ["O", 0.6527, 0.3198, 0.5894], ["Nb", 0.6353, 0.9683, 0.9367], ["O", 0.2824, 0.6937, 0.6887], ["O", 0.0057, 0.0258, 0.9671], ["O", 0.5861, 0.2441, 0.6352], ["O", 0.8346, 0.0322, 0.9225], ["O", 0.9406, 0.1144, 0.7209], ["Nb", 0.6596, 0.1421, 0.6128], ["N", 0.3259, 0.6399, 0.5918], ["Nb", 0.3137, 0.8166, 0.6596], ["O", 0.2346, 0.2197, 0.8001], ["O", 0.3313, 0.0052, 0.6671], ["O", 0.017, 0.3313, 0.6344], ["O", 0.3157, 0.0067, 0.925], ["O", 0.6677, 0.8298, 0.5927], ["O", 0.356, 0.2682, 0.6439], ["Nb", 0.26, 0.3842, 0.7915], ["O", 0.1426, 0.3441, 0.7586], ["O", 0.6761, 0.576, 0.912], ["O", 0.5698, 0.619, 0.6366], ["O", 0.6569, 0.8369, 0.9666], ["N", 0.641, 0.1807, 0.8045], ["Nb", 0.3036, 0.3218, 0.8984], ["O", 0.067, 0.4215, 0.7045], ["N", 0.8344, 0.196, 0.5894], ["O", 0.851, 0.6636, 0.5908], ["Nb", 0.6613, 0.6637, 0.9441], ["Nb", 0.6922, 0.2913, 0.7742], ["Nb", 0.591, 0.583, 0.8386], ["O", 0.17, 0.8343, 0.9679], ["Nb", 0.2921, 0.1633, 0.678], ["O", 0.6634, 0.2822, 0.8677], ["Nb", 0.4827, 0.3156, 0.6141], ["Nb", 0.65, 0.5487, 0.7812], ["O", 0.3423, 0.6616, 0.8683], ["Nb", 0.4782, 0.1717, 0.9389], ["Nb", 0.4897, 0.4304, 0.7306]]}, "structure_after_r2scan": {"lattice_angstrom": [[9.228, 5.328, 0.0], [-9.228, 5.328, 0.0], [0.0, 0.0, 49.194]], "sites_fractional": [["Si", 0.0029, 0.5049, 0.5582], ["Si", 0.1679, 0.8395, 0.5567], ["Si", 0.9971, 0.0081, 0.5587], ["Si", 0.165, 0.3351, 0.5571], ["Si", 0.3341, 0.6656, 0.5574], ["Si", 0.3365, 0.1729, 0.5578], ["Si", 0.4997, 0.498, 0.556], ["Si", 0.6661, 0.8311, 0.5592], ["Si", 0.5006, 0.0014, 0.5581], ["Si", 0.6639, 0.3342, 0.5567], ["Si", 0.8361, 0.6687, 0.5581], ["Si", 0.8299, 0.1724, 0.5554], ["C", 0.1681, 0.6713, 0.5448], ["C", 0.3345, 0.004, 0.5452], ["C", 0.1673, 0.1691, 0.5454], ["C", 0.333, 0.4994, 0.5441], ["C", 0.5011, 0.8336, 0.5457], ["C", 0.5003, 0.3341, 0.5432], ["C", 0.6687, 0.6676, 0.5453], ["C", 0.8294, 0.001, 0.545], ["C", 0.663, 0.1684, 0.5434], ["C", 0.8345, 0.5015, 0.5455], ["C", 0.9994, 0.8389, 0.5455], ["C", 0.0014, 0.3384, 0.5441], ["Si", 0.1669, 0.6672, 0.5062], ["Si", 0.3338, 0.0009, 0.5063], ["Si", 0.1669, 0.167, 0.5064], ["Si", 0.333, 0.4994, 0.5059], ["Si", 0.5006, 0.8335, 0.5066], ["Si", 0.4998, 0.3328, 0.5055], ["Si", 0.6675, 0.6671, 0.5064], ["Si", 0.832, 0.9994, 0.5064], ["Si", 0.6654, 0.1667, 0.5056], ["Si", 0.8336, 0.5, 0.5063], ["Si", 0.9995, 0.8345, 0.5065], ["Si", 0.0005, 0.3348, 0.5059], ["C", 0.1667, 0.5, 0.4932], ["C", 0.3333, 0.8333, 0.4932], ["C", 0.1667, 1.0, 0.4932], ["C", 0.3333, 0.3333, 0.4932], ["C", 0.5, 0.6667, 0.4932], ["C", 0.5, 0.1667, 0.4932], ["C", 0.6667, 0.5, 0.4932], ["C", 0.8333, 0.8333, 0.4932], ["C", 0.6667, 1.0, 0.4932], ["C", 0.8333, 0.3333, 0.4932], ["C", 0.0, 0.6667, 0.4932], ["C", 0.0, 0.1667, 0.4932], ["Si", 0.1667, 0.5, 0.4547], ["Si", 0.3333, 0.8333, 0.4547], ["Si", 0.1667, 1.0, 0.4547], ["Si", 0.3333, 0.3333, 0.4547], ["Si", 0.5, 0.6667, 0.4547], ["Si", 0.5, 0.1667, 0.4547], ["Si", 0.6667, 0.5, 0.4547], ["Si", 0.8333, 0.8333, 0.4547], ["Si", 0.6667, 1.0, 0.4547], ["Si", 0.8333, 0.3333, 0.4547], ["Si", 0.0, 0.6667, 0.4547], ["Si", 0.0, 0.1667, 0.4547], ["C", 0.1667, 0.6667, 0.4419], ["C", 0.3333, 0.0, 0.4419], ["C", 0.1667, 0.1667, 0.4419], ["C", 0.3333, 0.5, 0.4419], ["C", 0.5, 0.8333, 0.4419], ["C", 0.5, 0.3333, 0.4419], ["C", 0.6667, 0.6667, 0.4419], ["C", 0.8333, 0.0, 0.4419], ["C", 0.6667, 0.1667, 0.4419], ["C", 0.8333, 0.5, 0.4419], ["C", 0.0, 0.8333, 0.4419], ["C", 0.0, 0.3333, 0.4419], ["Si", 0.1667, 0.6667, 0.4035], ["Si", 0.3333, 0.0, 0.4035], ["Si", 0.1667, 0.1667, 0.4035], ["Si", 0.3333, 0.5, 0.4035], ["Si", 0.5, 0.8333, 0.4035], ["Si", 0.5, 0.3333, 0.4035], ["Si", 0.6667, 0.6667, 0.4035], ["Si", 0.8333, 0.0, 0.4035], ["Si", 0.6667, 0.1667, 0.4035], ["Si", 0.8333, 0.5, 0.4035], ["Si", 0.0, 0.8333, 0.4035], ["Si", 0.0, 0.3333, 0.4035], ["C", 1.0, 0.5, 0.3908], ["C", 0.1667, 0.8333, 0.3908], ["C", 0.0, 0.0, 0.3908], ["C", 0.1667, 0.3333, 0.3908], ["C", 0.3333, 0.6667, 0.3908], ["C", 0.3333, 0.1667, 0.3908], ["C", 0.5, 0.5, 0.3908], ["C", 0.6667, 0.8333, 0.3908], ["C", 0.5, 1.0, 0.3908], ["C", 0.6667, 0.3333, 0.3908], ["C", 0.8333, 0.6667, 0.3908], ["C", 0.8333, 0.1667, 0.3908], ["Si", 1.0, 0.5, 0.3523], ["Si", 0.1667, 0.8333, 0.3523], ["Si", 0.0, 0.0, 0.3523], ["Si", 0.1667, 0.3333, 0.3523], ["Si", 0.3333, 0.6667, 0.3523], ["Si", 0.3333, 0.1667, 0.3523], ["Si", 0.5, 0.5, 0.3523], ["Si", 0.6667, 0.8333, 0.3523], ["Si", 0.5, 1.0, 0.3523], ["Si", 0.6667, 0.3333, 0.3523], ["Si", 0.8333, 0.6667, 0.3523], ["Si", 0.8333, 0.1667, 0.3523], ["C", 0.1667, 0.6667, 0.3395], ["C", 0.3333, 0.0, 0.3395], ["C", 0.1667, 0.1667, 0.3395], ["C", 0.3333, 0.5, 0.3395], ["C", 0.5, 0.8333, 0.3395], ["C", 0.5, 0.3333, 0.3395], ["C", 0.6667, 0.6667, 0.3395], ["C", 0.8333, 0.0, 0.3395], ["C", 0.6667, 0.1667, 0.3395], ["C", 0.8333, 0.5, 0.3395], ["C", 0.0, 0.8333, 0.3395], ["C", 0.0, 0.3333, 0.3395], ["H", 0.1667, 0.6667, 0.3178], ["H", 0.3333, 0.0, 0.3178], ["H", 0.1667, 0.1667, 0.3178], ["H", 0.3333, 0.5, 0.3178], ["H", 0.5, 0.8333, 0.3178], ["H", 0.5, 0.3333, 0.3178], ["H", 0.6667, 0.6667, 0.3178], ["H", 0.8333, 0.0, 0.3178], ["H", 0.6667, 0.1667, 0.3178], ["H", 0.8333, 0.5, 0.3178], ["H", 0.0, 0.8333, 0.3178], ["H", 0.0, 0.3333, 0.3178], ["Si", 0.998, 0.496, 0.9994], ["Si", 0.1651, 0.8309, 0.0003], ["Si", 0.0007, 0.0007, 0.9999], ["Si", 0.1647, 0.3296, 0.0002], ["Si", 0.3294, 0.6634, 0.9998], ["Si", 0.3364, 0.1659, 0.0005], ["Si", 0.5009, 0.5004, 0.9998], ["Si", 0.6644, 0.8313, 0.9997], ["Si", 0.4967, 0.9932, 0.9988], ["Si", 0.6654, 0.3307, 0.999], ["Si", 0.8319, 0.6679, 0.9982], ["Si", 0.8319, 0.1648, 0.0001], ["C", 0.1633, 0.6633, 0.0127], ["C", 0.333, 0.9974, 0.0126], ["C", 0.1685, 0.1658, 0.0125], ["C", 0.3321, 0.4974, 0.0121], ["C", 0.4978, 0.8296, 0.0124], ["C", 0.5017, 0.3343, 0.0125], ["C", 0.6662, 0.6668, 0.0127], ["C", 0.8318, 0.998, 0.0123], ["C", 0.6638, 0.1633, 0.012], ["C", 0.8322, 0.4992, 0.0112], ["C", 0.9991, 0.8329, 0.0119], ["C", 0.9988, 0.3308, 0.0129], ["Si", 0.1658, 0.6657, 0.051], ["Si", 0.3335, 0.9994, 0.051], ["Si", 0.1671, 0.1665, 0.0511], ["Si", 0.3331, 0.4996, 0.0509], ["Si", 0.4995, 0.8326, 0.0509], ["Si", 0.5007, 0.3338, 0.051], ["Si", 0.6667, 0.6668, 0.051], ["Si", 0.8328, 0.9993, 0.0509], ["Si", 0.6657, 0.1658, 0.0507], ["Si", 0.833, 0.5, 0.0504], ["Si", 0.9995, 0.833, 0.0507], ["Si", 0.9997, 0.3329, 0.0511], ["C", 0.1667, 0.5, 0.0639], ["C", 0.3333, 0.8333, 0.0639], ["C", 0.1667, 1.0, 0.0639], ["C", 0.3333, 0.3333, 0.0639], ["C", 0.5, 0.6667, 0.0639], ["C", 0.5, 0.1667, 0.0639], ["C", 0.6667, 0.5, 0.0639], ["C", 0.8333, 0.8333, 0.0639], ["C", 0.6667, 1.0, 0.0639], ["C", 0.8333, 0.3333, 0.0639], ["C", 0.0, 0.6667, 0.0639], ["C", 0.0, 0.1667, 0.0639], ["Si", 0.1667, 0.5, 0.1024], ["Si", 0.3333, 0.8333, 0.1024], ["Si", 0.1667, 1.0, 0.1024], ["Si", 0.3333, 0.3333, 0.1024], ["Si", 0.5, 0.6667, 0.1024], ["Si", 0.5, 0.1667, 0.1024], ["Si", 0.6667, 0.5, 0.1024], ["Si", 0.8333, 0.8333, 0.1024], ["Si", 0.6667, 1.0, 0.1024], ["Si", 0.8333, 0.3333, 0.1024], ["Si", 0.0, 0.6667, 0.1024], ["Si", 0.0, 0.1667, 0.1024], ["C", 0.1667, 0.6667, 0.1152], ["C", 0.3333, 0.0, 0.1152], ["C", 0.1667, 0.1667, 0.1152], ["C", 0.3333, 0.5, 0.1152], ["C", 0.5, 0.8333, 0.1152], ["C", 0.5, 0.3333, 0.1152], ["C", 0.6667, 0.6667, 0.1152], ["C", 0.8333, 0.0, 0.1152], ["C", 0.6667, 0.1667, 0.1152], ["C", 0.8333, 0.5, 0.1152], ["C", 0.0, 0.8333, 0.1152], ["C", 0.0, 0.3333, 0.1152], ["Si", 0.1667, 0.6667, 0.1536], ["Si", 0.3333, 0.0, 0.1536], ["Si", 0.1667, 0.1667, 0.1536], ["Si", 0.3333, 0.5, 0.1536], ["Si", 0.5, 0.8333, 0.1536], ["Si", 0.5, 0.3333, 0.1536], ["Si", 0.6667, 0.6667, 0.1536], ["Si", 0.8333, 0.0, 0.1536], ["Si", 0.6667, 0.1667, 0.1536], ["Si", 0.8333, 0.5, 0.1536], ["Si", 0.0, 0.8333, 0.1536], ["Si", 0.0, 0.3333, 0.1536], ["C", 1.0, 0.5, 0.1662], ["C", 0.1667, 0.8333, 0.1662], ["C", 0.0, 0.0, 0.1662], ["C", 0.1667, 0.3333, 0.1662], ["C", 0.3333, 0.6667, 0.1662], ["C", 0.3333, 0.1667, 0.1662], ["C", 0.5, 0.5, 0.1662], ["C", 0.6667, 0.8333, 0.1662], ["C", 0.5, 1.0, 0.1662], ["C", 0.6667, 0.3333, 0.1662], ["C", 0.8333, 0.6667, 0.1662], ["C", 0.8333, 0.1667, 0.1662], ["Si", 1.0, 0.5, 0.2047], ["Si", 0.1667, 0.8333, 0.2047], ["Si", 0.0, 0.0, 0.2047], ["Si", 0.1667, 0.3333, 0.2047], ["Si", 0.3333, 0.6667, 0.2047], ["Si", 0.3333, 0.1667, 0.2047], ["Si", 0.5, 0.5, 0.2047], ["Si", 0.6667, 0.8333, 0.2047], ["Si", 0.5, 1.0, 0.2047], ["Si", 0.6667, 0.3333, 0.2047], ["Si", 0.8333, 0.6667, 0.2047], ["Si", 0.8333, 0.1667, 0.2047], ["C", 0.1667, 0.6667, 0.2175], ["C", 0.3333, 0.0, 0.2175], ["C", 0.1667, 0.1667, 0.2175], ["C", 0.3333, 0.5, 0.2175], ["C", 0.5, 0.8333, 0.2175], ["C", 0.5, 0.3333, 0.2175], ["C", 0.6667, 0.6667, 0.2175], ["C", 0.8333, 0.0, 0.2175], ["C", 0.6667, 0.1667, 0.2175], ["C", 0.8333, 0.5, 0.2175], ["C", 0.0, 0.8333, 0.2175], ["C", 0.0, 0.3333, 0.2175], ["H", 0.1667, 0.6667, 0.2393], ["H", 0.3333, 0.0, 0.2393], ["H", 0.1667, 0.1667, 0.2393], ["H", 0.3333, 0.5, 0.2393], ["H", 0.5, 0.8333, 0.2393], ["H", 0.5, 0.3333, 0.2393], ["H", 0.6667, 0.6667, 0.2393], ["H", 0.8333, 0.0, 0.2393], ["H", 0.6667, 0.1667, 0.2393], ["H", 0.8333, 0.5, 0.2393], ["H", 0.0, 0.8333, 0.2393], ["H", 0.0, 0.3333, 0.2393], ["N", 0.4648, 0.8529, 0.9131], ["Nb", 0.1827, 0.505, 0.6147], ["N", 0.486, 0.7749, 0.6444], ["N", 0.1685, 0.6388, 0.9182], ["O", 0.1443, 0.3335, 0.591], ["N", 0.4699, 0.277, 0.9106], ["O", 0.4263, 0.3901, 0.7624], ["Nb", 0.9399, 0.1577, 0.6158], ["N", 0.5126, 0.014, 0.5929], ["N", 0.817, 0.6756, 0.9635], ["N", 0.012, 0.8128, 0.6443], ["O", 0.2739, 0.4808, 0.6494], ["O", 0.6791, 0.6172, 0.799], ["O", 0.5514, 0.3527, 0.8109], ["Nb", 0.0243, 0.7153, 0.6146], ["O", 0.6461, 0.7767, 0.9123], ["O", 0.5838, 0.2422, 0.7616], ["Nb", 0.0132, 0.1442, 0.9381], ["Nb", 0.5337, 0.7789, 0.8811], ["O", 0.8164, 0.4393, 0.7822], ["O", 0.359, 0.1709, 0.9675], ["N", 0.1554, 0.1575, 0.9134], ["Nb", 0.1917, 0.4989, 0.9407], ["O", 0.9849, 0.0321, 0.5913], ["O", 0.662, 0.5077, 0.7358], ["Nb", 0.8365, 0.322, 0.9381], ["O", 0.8323, 0.1654, 0.9665], ["O", 0.0233, 0.7297, 0.8793], ["O", 0.7736, 0.8307, 0.6568], ["O", 0.5108, 0.513, 0.9662], ["O", 0.1627, 0.8464, 0.5907], ["O", 0.1268, 0.3811, 0.8088], ["O", 0.6199, 0.6999, 0.8546], ["O", 0.1971, 0.3226, 0.8652], ["O", 0.7374, 0.5254, 0.854], ["Nb", 0.0091, 0.2063, 0.7251], ["O", 0.7531, 0.0605, 0.6335], ["O", 0.4522, 0.5506, 0.7075], ["O", 0.8377, 0.4437, 0.9056], ["N", 0.9999, 0.322, 0.9241], ["Nb", 0.2168, 0.4666, 0.8434], ["O", 0.4177, 0.0116, 0.834], ["O", 0.068, 0.5009, 0.8565], ["O", 0.1638, 0.667, 0.6361], ["Nb", 0.5987, 0.0944, 0.8404], ["Nb", 0.0253, 0.5776, 0.8885], ["O", 0.8518, 0.1909, 0.7448], ["Nb", 0.2988, 0.8235, 0.9394], ["Nb", 0.2655, 0.4626, 0.6867], ["O", 0.2688, 0.2939, 0.6956], ["Nb", 0.6293, 0.7381, 0.6302], ["O", 0.4742, 0.3995, 0.8662], ["O", 0.3875, 0.4838, 0.8196], ["N", 0.4883, 0.9742, 0.9632], ["O", 0.4974, 0.4798, 0.5888], ["Nb", 0.9789, 0.943, 0.6675], ["N", 0.3106, 0.6527, 0.9647], ["O", 0.032, 0.0935, 0.6462], ["Nb", 0.64, 0.4005, 0.8852], ["O", 0.1561, 0.3251, 0.9664], ["O", 0.1748, 0.0166, 0.6848], ["O", 0.994, 0.4775, 0.9658], ["O", 0.489, 0.2627, 0.7009], ["O", 0.6198, 0.9515, 0.8621], ["O", 0.0195, 0.525, 0.5924], ["O", 0.6635, 0.3175, 0.9652], ["N", 0.662, 0.1551, 0.9245], ["O", 0.3558, 0.1961, 0.5912], ["O", 0.3294, 0.4735, 0.9176], ["O", 0.6505, 0.3289, 0.5907], ["Nb", 0.6339, 0.957, 0.9354], ["O", 0.2905, 0.6694, 0.6901], ["O", 0.0072, 0.0192, 0.9668], ["O", 0.5752, 0.2463, 0.6375], ["O", 0.8346, 0.0246, 0.9226], ["O", 0.9522, 0.042, 0.7048], ["Nb", 0.655, 0.1474, 0.6135], ["N", 0.3179, 0.6318, 0.5917], ["Nb", 0.3332, 0.784, 0.6597], ["O", 0.2189, 0.1708, 0.8043], ["O", 0.3886, 0.9851, 0.6649], ["O", 0.003, 0.3305, 0.6334], ["O", 0.3203, 0.9943, 0.9236], ["O", 0.6652, 0.8107, 0.593], ["O", 0.3437, 0.2527, 0.6442], ["Nb", 0.2505, 0.3258, 0.7894], ["O", 0.1392, 0.253, 0.754], ["O", 0.6714, 0.5483, 0.912], ["O", 0.5831, 0.5445, 0.6355], ["O", 0.656, 0.8274, 0.9655], ["N", 0.7028, 0.143, 0.8052], ["Nb", 0.3122, 0.3138, 0.8979], ["O", 0.0777, 0.3784, 0.7037], ["N", 0.8253, 0.1973, 0.5894], ["O", 0.8585, 0.6723, 0.592], ["Nb", 0.665, 0.6484, 0.943], ["Nb", 0.7473, 0.2397, 0.773], ["Nb", 0.5934, 0.5432, 0.8343], ["O", 0.1733, 0.8265, 0.9671], ["Nb", 0.3583, 0.1474, 0.6731], ["O", 0.6456, 0.2455, 0.8664], ["Nb", 0.4948, 0.3428, 0.6157], ["Nb", 0.6385, 0.4426, 0.7797], ["O", 0.356, 0.6398, 0.8645], ["Nb", 0.4802, 0.1601, 0.9397], ["Nb", 0.4806, 0.4087, 0.7239]]}, "definitions": "The barrier for holes is the channel's valence edge less the insulator's, and that for electrons is the insulator's conduction edge less the channel's. By our own rule, the glass's valence edge passes over one filled level for every 20 anions, which in oxides usually puts it 0.2 to 0.7 eV under the highest, and with nitrogen can put it further. Its conduction edge passes over up to as many empty levels that are spread over fewer than ten atoms.", "run_times": ["r²SCAN and HSE06 on the channel's crystal (8 atoms): 8 s on 16 vCPUs (Intel Xeon).", "melt, quench and vibrations of the glass with PET-MAD, 6 runs (101 atoms): 862 to 1,415 s each on 4 vCPUs (AMD EPYC, Intel Xeon).", "r²SCAN relaxation of the glass in the DFT code, 6 runs (101 atoms): 266 to 658 s each on 16 vCPUs (AMD EPYC).", "levels of the glass in the DFT code, once with HSE06 and twice with dielectric-dependent PBE0, 6 runs (101 atoms): 251 to 495 s each on 16 vCPUs (AMD EPYC, Intel Xeon).", "melt and quench of the insulator on the channel with PET-MAD, 10 runs (274 atoms): 786 to 1,863 s each on 16 vCPUs (AMD EPYC, Intel Xeon).", "r²SCAN relaxation of the stack in the DFT code, 10 runs (370 atoms): 234 to 941 s each on 16 vCPUs (AMD EPYC, Intel Xeon)."]}